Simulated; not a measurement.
{"formula": "CaLa3Zn2", "space_group": "Pmc2_1", "property": "orbital make-up of the electronic states", "method": {"name": "r²SCAN, with Löwdin's projections of the states", "program": "our DFT code", "known_error": "In our tests on 61 crystals, our DFT code and VASP agreed within 0.05 eV on a centre and 1 point on a share nine times in ten, but another choice of orbitals often changes a share by 10 to 60% of itself, and typically moves a centre by 0.1 eV, or by 0.3 for an early metal's d and 0.7 for a metal's p."}, "notes": ["Our DFT code projects the states on free atoms' orbitals, made orthogonal by Löwdin's method, and our own script averages over energy, so counts and shares are approximate.", "A shell's centre is the mean energy of the middle 80% of its filled states, over all its element's atoms, and its marks are the means around their 10% and 90% points. Its count includes its share of the bonds, so a formally empty shell has one too.", "In our tests against measurement (in arXiv:1505.05245 and arXiv:2007.11150), r²SCAN put the d states of Zn and Cd 1.6 to 3.2 eV too high.", "Energies are from the Fermi level, and states are counted down to −12 eV, or −17 for La 5d and Zn 3d. A shell may have gaps between its marks, so its centre is a mean and needn't be a level. Weight in a distant band can pull a mark far out, and the centre too.", "Densities of states are of both spins, and are converged to about 5%, except beside narrow peaks and in dips. Those at the Fermi level are averaged over about 0.1 eV, so beside a steep edge they take in its tail.", "The rest of the states lies in shells that aren't named, such as most elements' outer s, or in no orbital, as between the atoms. Most metals' empty p shells aren't projected on, so their neighbours' counts and shares take in part of that weight.", "The empty d shell of Ca is projected on for the shares, and not for the counts.", "The d shells of Ca and La are wide enough to take in part of the neighbours' states, so their weight in the filled states and at the Fermi level can be too high.", "The f shell of La is empty in the free atom, so its count is mixed in from other states, and its weight in the filled states and at the Fermi level depends much on the projection."], "structure": {"cell": {"a": 5.276, "b": 9.557, "c": 7.086}, "sites": [["Ca", "2a", 0, 0.057, 0], ["La", "2a", 0, 0.3324, 0.342], ["La", "2b", 0.5, 0.1645, 0.6866], ["La", "2b", 0.5, 0.4352, 0.0153], ["Zn", "2a", 0, 0.345, 0.7753], ["Zn", "2b", 0.5, 0.1515, 0.2464]], "relaxed_in": "r²SCAN", "starting_structure": "a calculated one from the Alexandria database"}, "values": {"filled_shells": {"La 5d": {"electrons_per_atom": 2.7, "centre_eV": -1.14, "lower_mark_eV": -3.6, "upper_mark_eV": -0.2}, "La 4f": {"electrons_per_atom": 0.1, "centre_eV": -0.65, "lower_mark_eV": -3.0, "upper_mark_eV": -0.1}, "Zn 3d": {"electrons_per_atom": 9.9, "centre_eV": -7.02, "lower_mark_eV": -7.1, "upper_mark_eV": -7.0}}, "states_at_the_fermi_level_per_eV_per_atom": 0.77, "mean_states_per_eV_per_atom_in_ranges_from_the_fermi_level": {"−1.5 to 0 eV": 0.95, "−0.3 to 0 eV": 1.08, "0 to 0.3 eV": 0.65, "0 to 1.5 eV": 1.11}, "shares_at_the_fermi_level_percent": {"La 5d": 61, "Ca 3d": 10, "La 4f": 7, "the rest": 22}, "states_at_the_fermi_level_per_eV_per_atom_of_its_element": {"Ca 3d": 0.46, "La 5d": 0.93, "La 4f": 0.11, "Zn 3d": 0.01}}, "ground_state": {"method": "r²SCAN", "program": "our DFT code", "energy_above_hull_meV_per_atom": 13, "magnetic_order": "none"}, "notes_on_the_results": {"notes": ["Within 1.5 eV of the Fermi level the density of states, per eV and atom and averaged over about 0.1 eV, is highest (1.96) at the upper end of that range. Within 1.5 eV of the Fermi level it is lowest (0.59) at +0.25 eV."]}, "run_times": {"this_property": ["Our DFT code, r²SCAN single point with density of states, 2 runs (12 atoms, 140 k-points, 910-point k-mesh for the density of states): 81 s to 1.8 min each on 16 vCPUs (AMD EPYC).", "Of these, the runs added for the analysis of the shells (methods run: r²SCAN) used 22 vCPU-minutes.", "Of these, the runs added for the analysis of the Fermi level (methods run: r²SCAN) used 28 vCPU-minutes.", "A calculation may also rest on runs that weren't added for it."]}}